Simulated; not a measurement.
{"formula": "CsTe2O6", "space_group": "R-3m", "property": "refractive index and optical absorption", "method": {"name": "r²SCAN by independent particles, moved to HSE06's gap, without excitons, local fields, phonons or spin–orbit coupling", "program": "dft", "known_error": "In our tests on 54 crystals with direct gaps over 1.2 eV, it missed the refractive index measured below the gap by 3% on average, while Abbe numbers were about a quarter too high, and absorption near the edge was often only half the measured."}, "notes": ["If p, d or f levels of Te form a band edge, spin–orbit coupling mixes them, which can shrink the spread between polarisations.", "The onsets share the error of HSE06's gap. In our tests on 150 semiconductors to which it gave 1 to 4 eV, HSE06 missed the measured gap by 0.3 eV on average, and was up to about 1 eV too narrow in ionic ones.", "Coordinates of k are in the reciprocal axes of the conventional cell."], "values": {"refractive_index_at_long_wavelengths": 2.33, "electronic_permittivity": 5.41, "refractive_index_at_589_nm": 2.81, "refractive_index_at_589_nm_by_polarisation": {"across c": 2.87, "along c": 2.89}, "birefringence_at_long_wavelengths": 0.342, "birefringence_at_589_nm": 0.024, "abbe_number": null, "onset_of_direct_absorption_at_1_per_μm_eV": 1.55, "onset_above_band_gap_eV": 0.02, "onset_of_direct_absorption_at_10_per_μm_eV": 1.94, "direct_absorption_at_589_nm_per_μm": 11, "efficiency_of_an_ideal_solar_cell_0.5_μm_thick_by_direct_absorption_percent": 30.7}, "structure": {"cell": {"a": 7.317, "c": 18.374}, "sites": [["Cs", "6c", 0, 0, 0.3772], ["Te", "3a", 0, 0, 0], ["Te", "9d", 0.5, 0, 0.5], ["O", "18h", 0.1299, 0.8701, 0.1851], ["O", "18h", 0.1363, 0.8637, 0.9348]], "relaxed_in": "r²SCAN", "starting_structure": "a measured one from the Crystallography Open Database"}, "ground_state": {"method": "r²SCAN", "program": "dft", "energy_above_hull_meV_per_atom": 0, "magnetic_order": "none"}, "notes_on_the_results": {"notes": ["Every transition is moved up by 0.57 eV, which makes the least direct gap 1.55 eV, as in HSE06. The band gap in HSE06 is 1.53 eV, and without phonons nothing is absorbed between the two.", "The transition across r²SCAN's least direct gap, at the zone-boundary point k = (0, 0, 1.5), is allowed: its Kane energy 2|p|²/m is 3.27 eV, as a mean over polarisations (0.00 across c and 9.8 along c).", "Some polarisation reaches 1 per μm at 1.55 eV, and at 2.08 eV all of them do, a spread of 0.53 eV. By axis, it is first reached at 2.08 eV across c and 1.55 eV along c.", "Up to 9 eV, the mean ε₂, smoothed, has peaks of 7.0 at 2.7 eV and 2.8 at 5.7 eV.", "Light of 589 nm lies above the direct gap, so the index there is the real part of a complex one, which we haven't tested and which can change fast with the wavelength. The mean index doesn't rise from 656 nm to 486, where it is 2.68 and 2.48, so it has no Abbe number.", "Sunlight (AM1.5G) offers 28.1 mA/cm² above the band gap of 1.53 eV, of which a film 500 nm thick on a mirror, with no reflection at its front, absorbs 27.2. With only the radiative loss of a perfect absorber with that gap, a film's efficiency would be 30.7%.", "The remaining notes are on the crystal's structure and ground state.", "At its size, the gap in r²SCAN is typically 20 to 40% too narrow, by our tests, and can be under half the real one."]}, "run_times": {"this_property": ["HSE06 single point with band energies (18 atoms, 4×4×4 k-mesh, bands at 1 k-point): 37 s on 16 vCPUs (AMD EPYC).", "r²SCAN single point with independent-particle optics, 2 runs (18 atoms, 4×4×4 k-mesh): 17 s (1 k-point for the optics, 25 empty bands) and 14 min (59 empty bands) on 4 vCPUs (AMD EPYC).", "Together these used 67 vCPU-minutes."]}}